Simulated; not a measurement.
{"formula": "HoRhSn", "space_group": "P-62m", "property": "relaxed structure and formation energy", "method": {"name": "r²SCAN", "program": "our DFT code", "known_error": "On compounds of trivalent lanthanides with 4f in the core in our tests, it missed measured volumes by 1.5% and five formation enthalpies by 0.1 eV per atom on average. Its competing phases and elements may have used one too. Put on one zero, their energies agreed within 0.13 meV per atom in nine of ten, but about one magnetic run in fifty ended in another state."}, "notes": ["A learned potential took the relaxation's first steps, and DFT finished it. No distortion of lower symmetry was looked for, except any that an order of spins or orbitals brings, so the crystal may be unstable against one.", "The values with spin–orbit coupling rest on a further run, with no atom moved. All the others leave it out. The coupling's change in the states at the Fermi level is from a coarse mesh of k-points, which in our tests left it up to 0.06 per eV per atom off.", "The hull is built from a list of measured and predicted phases of these elements, in the same method. Most of those were relaxed by a learned potential and then loosely by DFT, which in a few left the potential's cell as it was.", "The states at the Fermi level are averaged over about 0.1 eV.", "A label such as Rh1 counts that element's sites, in the structure's order.", "The formation energy is relative to hcp Ho (taken without spin, though weak 5d moments would lower it by about 20 meV per atom), fcc Rh and grey Sn.", "Ho is calculated as trivalent, with its 4f electrons held in the core, so their moment and levels are left out. Its PAW file is pslibrary's, regenerated with an added f projector that was set by agreement with VASP.", "Holding 4f in the core leaves false steps in formation energy from one lanthanide to the next. The energy above the hull mostly cancels these steps. r²SCAN puts grey tin, the reference for Sn, about 0.1 eV per atom too far below white tin, the metal (against the real difference in Mehl et al., arXiv:2010.07168). So a metal's formation energy can be about 0.1 eV too high for each Sn atom, as our fit to measured intermetallics also finds, with a wide scatter. That changes its energy above the hull only where elemental Sn is a competing phase. A frozen 4f shell overstates the lanthanides' contraction. In our r²SCAN tests against measured cells, insulators' volumes were typically 2% too large with Pr or Nd and 1 to 2% too small with Dy to Tm, against 0.5% too large with Y, La or Lu.", "Its values with spin–orbit coupling are our DFT code's without it, plus the changes that VASP finds in r²SCAN, since our DFT code can't add it with our PAW files that hold 4f electrons in the core."], "caution": "Some of these results are doubtful; see the notes after them.", "values": {"formation_energy_eV_per_atom": -0.977, "energy_above_hull_meV_per_atom": 0, "band_gap_eV": 0.0, "states_at_fermi_level_per_eV_per_atom": 0.54, "unenhanced_sommerfeld_coefficient_mJ_per_K2_per_mol_of_atoms": 1.28, "density_g_per_cm3": 10.4, "volume_Å3_per_atom": 20.57, "magnetic_order_without_4f_moments": "none", "formation_energy_with_spin_orbit_eV_per_atom": -0.974, "band_gap_with_spin_orbit_eV": 0.0, "states_at_fermi_level_with_spin_orbit_per_eV_per_atom": 0.54, "dimensions_of_bonding": 3, "is_polar": false, "nearest_neighbours_Å": {"Rh–Sn": 2.74, "Ho–Rh": 2.96}, "neighbours": {"Ho": "5 Rh (4 at 2.96 and 1 at 3.06 Å) and 6 Sn (2 at 3.13 and 4 at 3.28 Å)", "Rh1": "6 Sn at 2.74 Å and 3 Ho at 3.06 Å", "Rh2": "3 Sn at 2.82 Å and 6 Ho at 2.96 Å", "Sn": "4 Rh (2 at 2.74 and 2 at 2.82 Å) and 6 Ho (2 at 3.13 and 4 at 3.28 Å)"}, "shortest_distances_of_other_pairs_Å": {"Sn–Sn": 3.46, "Ho–Ho": 3.75, "Rh–Rh": 3.75}, "lowest_mixture_of_other_formulas": [{"formula": "Ho4Rh7Sn6", "space_group": "Im-3m", "share_of_atoms": 0.472, "formation_energy_eV_per_atom": -0.878, "structure_is_from": "Alexandria"}, {"formula": "Ho2RhSn2", "space_group": "C2/m", "share_of_atoms": 0.417, "formation_energy_eV_per_atom": -0.903, "structure_is_by_analogy": true}, {"formula": "HoRh", "space_group": "Pm-3m", "share_of_atoms": 0.111, "formation_energy_eV_per_atom": -0.983, "structure_is_from": "the Materials Project"}], "energy_above_that_mixture_meV_per_atom": -76}, "measured": ["Measured at an unlisted temperature: a = 7.545 Å and c = 3.771 Å (Zeitschrift für Naturforschung B 56, 589, 2001; COD 7222596). The relaxed volume is 0.4% smaller. In the measured cell, the relaxed fractional coordinates put every atom within 0.02 Å of its measured place.", "The measured ordered moment of its Ho atoms is 8.78 ± 0.2 μB, at 1.5 K, by neutron diffraction (Baran et al., Solid State Communications, 2010). The calculation holds the 4f electrons of Ho in the core, and so leaves out their moments.", "The measured direction of the moments is along c, at 1.5 K, by neutron diffraction (Baran et al., Solid State Communications, 2010). The calculation holds the 4f electrons of Ho in the core, and so leaves out their moments.", "An ordered moment that is measured by neutrons includes the orbital part, and in an antiferromagnet is lowered by zero-point fluctuations of the spins, while a calculated one is the spin within a sphere.", "Measured: volume 20.66 Å³/atom (diffraction)."], "structure": {"cell": {"a": 7.555, "c": 3.746}, "sites": [["Ho", "3f", 0.4046, 0, 0], ["Rh", "1a", 0, 0, 0], ["Rh", "2d", "1/3", "2/3", 0.5], ["Sn", "3g", 0.7359, 0, 0.5]], "relaxed_in": "r²SCAN", "before_relaxation": {"source": "a measured one from the Crystallography Open Database", "space_group": "P-62m", "cell": {"a": 7.545, "c": 3.771}, "sites": [["Ho", "3f", 0.4039, 0, 0], ["Rh", "1a", 0, 0, 0], ["Rh", "2d", "1/3", "2/3", 0.5], ["Sn", "3g", 0.7378, 0, 0.5]]}}, "notes_on_the_results": {"notes": ["Learned potentials relaxed some other structures of this formula and put them higher, and DFT didn't calculate them, so one may still be lower. The nearest is in space group Pnma, and is estimated to lie about 15 meV per atom higher.", "The relaxed crystal is itself among the listed phases, one from the Materials Project, and the Materials Project or the COD lists a sample in its space group.", "No lower state came from starting with parallel or opposed spins."]}, "run_times": {"relaxation_and_ground_state": ["The learned potential PET-OMat, first guess at the structure, which DFT may not use (9 atoms): 12 s on 4 vCPUs (Intel Xeon).", "Our DFT code, r²SCAN single point, 9 runs (9 atoms): from 11 s (250 k-points, light settings) to 61 s (250 k-points, spin-polarised, light settings) on 4 vCPUs, summing to 3.9 min.", "Our DFT code, r²SCAN single point, 3 runs (18 atoms, spin-polarised, light settings): from 11 s (5×5×5 k-mesh) to 53 s (180 k-points) on 16 vCPUs, summing to 84 s.", "Our DFT code, r²SCAN relaxation (9 atoms, 250 k-points, 4 steps): 6 s on 16 vCPUs (AMD EPYC).", "Our DFT code, r²SCAN relaxation (9 atoms, 637 k-points, 6 steps): 89 s on 4 vCPUs (Intel Xeon Platinum 8259CL).", "Our DFT code, r²SCAN single point with band energies (9 atoms, 297 k-points, bands at 132 k-points): 41 s on 4 vCPUs (Intel Xeon)."]}}